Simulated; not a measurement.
{"formula": "C14H16N6O4", "space_group": "P2_1", "property": "relaxed structure and formation energy", "method": {"name": "r²SCAN+rVV10", "program": "dft", "known_error": "On molecular and organic crystals with hydrogen in our tests, none with a Hubbard U, it put 14 formation energies 0.1 eV per atom below their measured enthalpies, and made volumes 5% too small, on average. Its competing phases and elements may have used any of our builds. Put on one zero, their energies agreed within 0.13 meV per atom in nine of ten, but about one magnetic run in fifty ended in another state."}, "notes": ["The hull is built from a list of measured and predicted phases of these elements, in the same method. Most of those were relaxed by a learned potential and then loosely by DFT, which in a few left the potential's cell as it was.", "The formation energy leaves out zero-point energy, which matters with so much hydrogen.", "The cohesive energy is relative to free atoms, and not to free molecules.", "An organic compound can lie far above the hull and still keep, since its bonds change only over high barriers.", "The groups are judged by their atoms' distances, and leave out bonds to metals.", "A label such as C1 counts that element's sites, in the structure's order.", "The formation energy is relative to graphite, H₂ molecules, O₂ molecules and N₂ molecules.", "Our list of phases has no other structure of this formula, so none was compared.", "In a crystal of molecules, the gap in r²SCAN+rVV10 was typically 35 to 45% narrower than by G₀W₀ in our tests."], "structure": {"cell": {"a": 4.85, "b": 15.763, "c": 9.988, "beta": 101.41}, "sites": [["C", "2a", 0.0057, 0, 0.2903], ["C", "2a", 0.0882, 0.0339, 0.5684], ["C", "2a", 0.1233, 0.5755, 0.5219], ["C", "2a", 0.1645, 0.559, 0.6614], ["C", "2a", 0.2169, 0.9582, 0.3807], ["C", "2a", 0.2594, 0.9754, 0.5198], ["C", "2a", 0.2992, 0.1009, 0.0307], ["C", "2a", 0.3244, 0.8126, 0.9236], ["C", "2a", 0.3247, 0.3048, 0.8539], ["C", "2a", 0.3847, 0.6076, 0.7576], ["C", "2a", 0.4254, 0.1818, 0.9879], ["C", "2a", 0.4382, 0.239, 0.6599], ["C", "2a", 0.4609, 0.7329, 0.8839], ["C", "2a", 0.4643, 0.3626, 0.9715], ["H", "2a", 0.027, 0.4868, 0.8182], ["H", "2a", 0.1179, 0.0466, 0.677], ["H", "2a", 0.1177, 0.1156, 0.0773], ["H", "2a", 0.1469, 0.7953, 0.9709], ["H", "2a", 0.1408, 0.3359, 0.7918], ["H", "2a", 0.2332, 0.0581, 0.9444], ["H", "2a", 0.2596, 0.6202, 0.4839], ["H", "2a", 0.2274, 0.2582, 0.608], ["H", "2a", 0.3497, 0.9127, 0.342], ["H", "2a", 0.4251, 0.9433, 0.59], ["H", "2a", 0.4371, 0.1717, 0.686], ["H", "2a", 0.3649, 0.2488, 0.1673], ["H", "2a", 0.4008, 0.6663, 0.0634], ["H", "2a", 0.415, 0.7502, 0.4078], ["H", "2a", 0.4291, 0.914, 0.0714], ["H", "2a", 0.4381, 0.1257, 0.2908], ["O", "2a", 0.2146, 0.2294, 0.9002], ["O", "2a", 0.2577, 0.6836, 0.7947], ["O", "2a", 0.4673, 0.7894, 0.2214], ["O", "2a", 0.4879, 0.5578, 0.8742], ["N", "2a", 0.0198, 0.8469, 0.7239], ["N", "2a", 0.1725, 0.335, 0.3591], ["N", "2a", 0.2288, 0.8694, 0.8061], ["N", "2a", 0.2353, 0.3976, 0.0324], ["N", "2a", 0.2859, 0.4613, 0.1032], ["N", "2a", 0.2972, 0.5198, 0.1703]], "relaxed_in": "r²SCAN+rVV10", "before_relaxation": {"source": "a measured one from the Crystallography Open Database", "space_group": "P2_1", "cell": {"a": 4.965, "b": 15.917, "c": 10.214, "beta": 102.76}, "sites": [["C", "2a", 0.0018, 0, 0.2887], ["C", "2a", 0.0655, 0.0254, 0.5622], ["C", "2a", 0.1381, 0.5687, 0.5284], ["C", "2a", 0.1703, 0.5563, 0.6655], ["C", "2a", 0.2038, 0.957, 0.3783], ["C", "2a", 0.2365, 0.97, 0.5151], ["C", "2a", 0.297, 0.1006, 0.0283], ["C", "2a", 0.3213, 0.8091, 0.9258], ["C", "2a", 0.3268, 0.3026, 0.8541], ["C", "2a", 0.386, 0.6062, 0.7616], ["C", "2a", 0.4259, 0.1797, 0.9868], ["C", "2a", 0.4282, 0.2394, 0.6612], ["C", "2a", 0.4562, 0.7305, 0.8874], ["C", "2a", 0.4671, 0.3592, 0.9716], ["H", "2a", 0.0196, 0.4911, 0.805], ["H", "2a", 0.0869, 0.034, 0.6559], ["H", "2a", 0.1404, 0.1153, 0.0695], ["H", "2a", 0.1628, 0.7932, 0.9664], ["H", "2a", 0.1726, 0.3346, 0.7957], ["H", "2a", 0.2267, 0.0648, 0.9489], ["H", "2a", 0.2556, 0.6068, 0.4962], ["H", "2a", 0.2583, 0.2653, 0.6099], ["H", "2a", 0.3203, 0.9184, 0.3462], ["H", "2a", 0.3766, 0.9408, 0.5766], ["H", "2a", 0.3897, 0.1816, 0.6844], ["H", "2a", 0.3923, 0.2462, 0.1581], ["H", "2a", 0.4239, 0.6647, 0.0601], ["H", "2a", 0.432, 0.7391, 0.3932], ["H", "2a", 0.4387, 0.9071, 0.0632], ["H", "2a", 0.4622, 0.1227, 0.2833], ["O", "2a", 0.2173, 0.2278, 0.8994], ["O", "2a", 0.2549, 0.68, 0.7989], ["O", "2a", 0.4713, 0.7866, 0.2184], ["O", "2a", 0.4947, 0.5565, 0.8765], ["N", "2a", 0.0121, 0.8414, 0.7287], ["N", "2a", 0.1811, 0.3279, 0.3522], ["N", "2a", 0.2219, 0.8655, 0.8095], ["N", "2a", 0.2407, 0.3917, 0.0311], ["N", "2a", 0.2955, 0.4562, 0.1014], ["N", "2a", 0.3102, 0.5139, 0.1677]]}}, "values": {"formation_energy_eV_per_atom": -0.089, "energy_above_hull_meV_per_atom": 363, "cohesive_energy_eV_per_atom": 4.73, "band_gap_eV": 3.89, "gap_is_direct": false, "least_direct_gap_eV": 3.97, "density_g_per_cm3": 1.47, "volume_Å3_per_atom": 9.36, "magnetic_order": "none", "covalent_groups_of_non_metals_per_formula_unit": {"C14H16N6O4": 1}, "dimensions_of_bonding": 0, "is_polar": true, "nearest_neighbours_Å": {"C–H": 1.08, "N–N": 1.13, "C–C": 1.39, "C–O": 1.39}, "neighbours": {"C1, C2, C3, C5 and C6": "1 H at 1.08 Å and 2 C at 1.39 Å (C–C–C 120°)", "C4": "3 C (2 at 1.39 and 1 at 1.50 Å)", "C7": "2 H at 1.09 and 1.10 Å (109° apart), 1 O at 1.43 Å and 1 C at 1.51 Å (O–C–C 108°)", "C8 and C14": "1 H at 1.09 to 1.10 Å, 1 N at 1.48 Å and 2 C at 1.51 to 1.53 Å", "C9 and C10": "1 H at 1.10 Å, 2 O at 1.39 to 1.43 Å and 1 C at 1.50 to 1.53 Å", "C11 and C13": "1 H at 1.10 Å, 1 O at 1.42 Å and 2 C at 1.51 to 1.52 Å", "C12": "3 H at 1.09 Å and 1 O at 1.43 Å", "H1, H2, H3, H4, H5, H6, H7, H8, H9, H10, H11, H12, H13, H14, H15 and H16": "1 C at 1.08 to 1.10 Å", "O1, O2, O3 and O4": "2 C at 1.39 to 1.43 Å (110 to 113° apart)", "N1 and N5": "2 N at 1.13 to 1.22 Å (171 to 172° apart)", "N2 and N6": "1 N at 1.13 Å", "N3 and N4": "1 N at 1.22 Å and 1 C at 1.48 Å (N–N–C 116 to 118°)"}, "lowest_mixture_of_other_formulas": [{"formula": "NH4CH2O2N", "space_group": "Ibam", "share_of_atoms": 0.55, "formation_energy_eV_per_atom": -0.731, "structure_is_from": "the Materials Project"}, {"formula": "C", "share_of_atoms": 0.287}, {"formula": "NH3", "space_group": "P2_13", "share_of_atoms": 0.1, "formation_energy_eV_per_atom": -0.365, "structure_is_from": "the Materials Project"}, {"formula": "C3H6N6", "space_group": "P2_1/c", "share_of_atoms": 0.062, "formation_energy_eV_per_atom": -0.23}], "energy_above_that_mixture_meV_per_atom": 363}, "measured": ["Measured at 100 K: a = 4.965 Å, b = 15.917 Å, c = 10.214 Å and β = 102.76° (Organometallics, 2015; COD 4085684). The relaxed volume is 4.9% smaller. In the measured cell, the relaxed fractional coordinates put every atom but H within 0.15 Å of its measured place, and every H within 0.32 Å. A measured place of H is often rough, above all where it was found with X-rays, which hardly see H and put it too near the atom that it is bonded to."], "notes_on_the_results": {"notes": ["DFT reaches this structure both by itself and after a learned potential has taken the relaxation's first steps. No distortion of lower symmetry was looked for, except any that an order of spins or orbitals brings, so the crystal may be unstable against one.", "The strongest bonds, judged by their lengths, form separate C₁₄H₁₆O₄N₆ groups, and the shortest contact between those is H–O at 2.35 Å. Between atoms other than H it is N–N at 3.05 Å.", "No moments survive from a start with parallel spins.", "The band gap is indirect, from the zone-boundary point k = (0.5, 0, −0.5) to Γ. The least direct gap lies at the zone-boundary point k = (0.5, 0, −0.5). Here k is in the reciprocal axes of the conventional cell."]}, "run_times": {"relaxation_and_ground_state": ["The learned potential PET-MAD, first guess at the structure, which DFT may not use (80 atoms): 51 s on 4 vCPUs (AMD EPYC).", "r²SCAN+rVV10 single point, 2 runs (80 atoms, spin-polarised): 25 s (20 k-points) and 29 s (12 k-points) on 16 vCPUs (AMD EPYC).", "r²SCAN+rVV10 relaxation, 4 runs (80 atoms): from 16 s (8 k-points, 6 steps) to 93 s (12 k-points, 15 steps) on 16 vCPUs, summing to 3.0 min.", "r²SCAN+rVV10 single point with band energies, 2 runs (80 atoms, 20 k-points): 56 s (bands at 20 k-points) and 1.9 min (bands at 57 k-points) on 16 vCPUs (Intel Xeon).", "Together these used 1.9 vCPU-hours."]}}